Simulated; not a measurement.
{"material": "amorphous Ge₄₅As₆Se₄₉", "nominal_atomic_percent": {"As": 6.0, "Ge": 45.0, "Se": 49.0}, "how_its_cells_were_made": "A learned potential (a NEP) cooled 6 melts of about 100 atoms (starting temperature 1200 K) at 0.7 K/ps, under 0.3 GPa, and another, PET-MAD, annealed them. VASP, in r²SCAN+rVV10 without spin, then relaxed each glass's atoms and volume at 0 K. The melts were cooled under a load, which was chosen to bring six trial glasses near their measured densities. So fast a quench leaves more disorder than a real glass has, and the composition may really crystallise or unmix.", "cell": "Number 4 of 6. One cell's values scatter about the glass's.", "atoms_in_the_cell": {"As": 6, "Ge": 45, "Se": 49}, "structure": {"method": "A learned potential's quench, last relaxed in r²SCAN+rVV10 by our DFT code.", "cubic_cell_side_angstrom": 13.911, "positions_angstrom": {"As": [[6.84, 3.79, 3.8], [0.93, 6.89, 10.38], [0.23, 13.35, 3.0], [11.81, 4.69, 12.25], [1.62, 6.25, 6.34], [7.73, 7.65, 2.37]], "Ge": [[10.19, 2.52, 1.39], [10.49, 3.73, 8.62], [4.51, 9.7, 4.13], [0.36, 13.27, 11.1], [7.29, 8.54, 0.05], [10.98, 9.99, 13.54], [7.82, 12.03, 10.12], [3.13, 12.93, 13.57], [7.0, 9.65, 3.76], [10.11, 10.85, 2.83], [10.28, 9.32, 8.05], [13.68, 4.74, 10.6], [12.52, 3.99, 3.85], [1.26, 2.76, 10.9], [10.42, 1.35, 4.75], [4.97, 11.43, 13.09], [11.63, 2.26, 11.97], [8.59, 6.02, 7.75], [12.72, 1.69, 7.84], [4.73, 12.81, 8.21], [1.61, 8.68, 5.92], [10.04, 8.39, 2.62], [4.7, 7.64, 11.44], [12.91, 0.47, 4.81], [8.52, 12.09, 5.88], [3.58, 5.87, 4.86], [6.77, 1.69, 5.21], [5.05, 4.15, 1.94], [8.81, 5.33, 3.55], [12.67, 9.59, 5.07], [5.72, 4.91, 5.61], [9.57, 7.55, 11.3], [5.43, 4.29, 9.39], [1.59, 1.58, 3.08], [11.33, 7.55, 4.56], [4.6, 10.1, 11.06], [5.52, 0.55, 11.47], [5.28, 13.8, 3.86], [2.53, 6.17, 8.66], [2.52, 6.73, 12.23], [1.87, 12.33, 4.75], [12.47, 10.19, 11.59], [3.01, 2.74, 12.69], [0.98, 10.0, 12.29], [2.95, 1.23, 0.88]], "Se": [[5.95, 12.4, 6.13], [4.76, 7.05, 9.06], [10.92, 1.5, 9.85], [13.71, 9.61, 7.21], [6.65, 6.7, 12.49], [2.3, 10.21, 10.3], [6.64, 0.34, 9.36], [9.93, 4.94, 10.78], [0.96, 11.91, 13.74], [7.84, 11.62, 2.66], [8.82, 1.2, 6.53], [9.1, 0.93, 2.8], [3.86, 7.6, 3.18], [2.48, 4.88, 13.71], [0.05, 2.7, 5.29], [5.3, 9.66, 0.71], [12.54, 2.66, 1.86], [0.77, 9.38, 3.78], [8.34, 8.12, 9.18], [9.89, 1.34, 13.26], [12.86, 4.62, 8.42], [13.18, 6.23, 3.6], [3.17, 0.72, 4.89], [5.19, 1.64, 1.59], [10.46, 3.77, 4.99], [1.65, 8.31, 13.8], [10.85, 6.71, 6.72], [9.31, 4.67, 1.2], [5.37, 2.9, 11.95], [6.68, 13.14, 13.09], [8.67, 10.07, 12.66], [5.85, 10.63, 9.08], [6.89, 6.84, 6.22], [3.53, 11.53, 2.93], [11.34, 7.9, 0.68], [11.74, 8.45, 10.15], [13.74, 1.36, 12.66], [13.14, 13.29, 6.88], [11.32, 11.83, 1.05], [2.99, 3.84, 8.96], [2.9, 4.23, 3.31], [0.89, 1.15, 9.13], [9.38, 11.84, 8.26], [11.3, 11.57, 4.8], [12.03, 12.28, 10.62], [8.37, 9.54, 5.67], [3.73, 9.68, 6.39], [5.47, 2.96, 7.0], [3.33, 13.63, 11.16]]}}, "density": {"method": "The volume that VASP's r²SCAN+rVV10 gave after the learned potential's quench.", "known_error": "It was about 4% under the measured density in 32 chalcogenide glasses and films.", "g_per_cm3": 4.68}, "thermal_conductivity": {"method": "Calculated by the harmonic theory of Allen and Feldman, in r²SCAN+rVV10 without spin, by our plane-wave PAW DFT code. That relaxed the cell's atoms again at its volume, to 0.003 eV/Å, and found its force constants by perturbation theory, at 300 eV and Γ. They were interpolated to 4×4×4 wavevectors, with the long-ranged forces of the Born charges. A mode's diffusivity sums its couplings to the others by the heat flux, and we gave that sum's delta function a Gaussian's standard deviation of 0.42 meV, which is four spacings of the lower half of the modes. The modes have Bose–Einstein statistics, and the structure is frozen at every temperature. Anharmonicity, the long free paths of sound waves, any electrons' heat and a film's interfaces are left out.", "known_error": "It usually reads low, and it failed its check on changes. For about 35 chalcogenide glasses and films at room temperature, it gave a median of about 0.75 of the measured value, and 0.6 to 1.15 for eight in ten. Most bulk selenides read about 0.7, as did Ge₂Sb₂Te₅, the best-measured film, while one laboratory's films and two Te-rich glasses mostly read high. It followed the changes among bulk Ge–Ga–Se glasses, but among like tellurides it did worse than assuming none. Other temperatures are unchecked, and many such glasses soften or crystallise below 600 K.", "at_300_k_w_per_m_k": 0.195, "along_x_y_and_z_at_300_k_w_per_m_k": [0.194, 0.207, 0.184], "by_temperature_w_per_m_k": {"100 K": 0.171, "150 K": 0.185, "200 K": 0.191, "250 K": 0.193, "300 K": 0.195, "400 K": 0.197, "500 K": 0.198, "600 K": 0.198}}, "dielectric_response": {"method": "Perturbation theory in r²SCAN+rVV10 by our DFT code, on one shifted k-point, with the ions' part from the harmonic modes at Γ. One soft mode can dominate that part in a cell.", "known_error": "These weren't checked against measurements, and defect levels in a quenched cell's gap can inflate them. In 99 chalcogenide cells the electronic constant was a median 6% above that of a method in VASP, and the static one 9%. In this cell, the program warned that the k-points may be too few for this response.", "electronic_dielectric_constant": 11.1, "static_dielectric_constant": 20.2, "mean_born_charges_e": {"As": -0.61, "Ge": 2.09, "Se": -1.85}}, "run_times": ["r²SCAN+rVV10 relaxation, perturbation theory with a field and Allen–Feldman sums in our DFT code (100 atoms): 999 s on 16 vCPUs (AMD EPYC)."]}